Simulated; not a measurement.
{"formula": "Mg2SnSiP4", "space_group": "I-4", "property": "spin–orbit splittings at the band edges", "method": {"name": "r²SCAN with spin–orbit coupling", "program": "dft", "known_error": "In our tests on 11 semiconductors with no atom heavier than tellurium, r²SCAN's split-off energies were typically 5% under the measured ones (in Carrier and Wei, arXiv:cond-mat/0403409), while its gaps are usually too narrow, and its spin splittings have had only one test against measurement (Sakano et al., arXiv:1205.3005)."}, "notes": ["The bands, and so the gap, were made self-consistent with spin–orbit coupling, with no atom moved.", "The remaining notes are on the crystal's structure and ground state.", "The gap in r²SCAN is typically 20 to 30% too narrow, by our tests."], "values": {"r²SCAN_gap_without_the_coupling_eV": 1.97, "r²SCAN_gap_with_the_coupling_eV": 1.96, "valence_top_at": "Γ", "conduction_bottom_at": "Γ", "valence_split_off_energy_eV": 0.069, "valence_spin_splitting_meV": 0, "valence_spin_splitting_coefficient_α_eV_Å": "under 0.05", "conduction_spin_splitting_meV": 0, "conduction_spin_splitting_coefficient_α_eV_Å": "under 0.05"}, "structure": {"cell": {"a": 5.801, "c": 10.884}, "sites": [["Mg", "2a", 0, 0, 0], ["Mg", "2c", 0, 0.5, 0.25], ["Sn", "2b", 0, 0, 0.5], ["Si", "2d", 0, 0.5, 0.75], ["P", "8g", 0.2286, 0.2731, 0.866]], "relaxed_in": "r²SCAN", "starting_structure": "a calculated one from the Open Quantum Materials Database"}, "ground_state": {"method": "r²SCAN", "program": "dft", "energy_above_hull_meV_per_atom": 4, "magnetic_order": "none"}, "notes_on_the_results": {"notes": ["Without the coupling, the valence edge at Γ has three levels within 84 meV. With it, the second pair of levels there lies 70 meV lower than the first, and the third 125 meV lower. That fits one threefold level which the crystal field has split, with a split-off energy of 69 meV, though the levels' orbitals weren't examined.", "Without the coupling, the conduction edge isn't a threefold level that lies clear of the other bands, so it gets no split-off energy.", "Spins at the valence edge: the band's two branches lie within 1 meV of each other. Near Γ they have no splitting that is linear in k, or one with a coefficient under 0.05 eV Å.", "Spins at the conduction edge: the band's two branches lie within 1 meV of each other. Near Γ they have no splitting that is linear in k, or one with a coefficient under 0.05 eV Å."]}, "run_times": {"this_property": ["r²SCAN+SOC single point with band energies (8 atoms, 4×4×4 k-mesh, with a search for the band edges): 28 s on 16 vCPUs (AMD EPYC)."]}}